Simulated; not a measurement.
{"formula": "Sc3As", "space_group": "I-4", "property": "altermagnetism and spin splitting", "method": {"name": "r²SCAN", "program": "The DFT code and BoltzTraP2 26.3.1", "known_error": "Its classing of a given order agreed with a second analysis for all 137 antiferromagnets in our tests, and r²SCAN overstated the largest splitting by 40% in the one metal that we set against photoemission (Yang et al., arXiv:2405.12575)."}, "notes": ["The remaining notes are on the crystal's structure and ground state.", "r²SCAN can give a metal moments that are too large, or that the real one lacks, and can choose the wrong order."], "caution": "The crystal's structure or ground state is in some doubt; see the notes after the results.", "structure": {"cell": {"a": 11.15, "c": 5.488}, "sites": [["Sc", "8g", 0.0339, 0.1397, 0.2291], ["Sc", "8g", 0.0831, 0.61, 0.002], ["Sc", "8g", 0.175, 0.7163, 0.5043], ["As", "8g", 0.0459, 0.1987, 0.7248]], "relaxed_in": "r²SCAN", "starting_structure": "a calculated one from the Alexandria database"}, "values": {"is_altermagnet": true, "largest_spin_moment_within_a_sphere_μB": 0.24, "wave_type": "d", "mean_splitting_in_the_top_1_eV_of_filled_states_eV": 0.035, "mean_splitting_in_the_bottom_1_eV_of_empty_states_eV": 0.035, "largest_spin_polarisation_of_a_current_percent": 17, "is_clearly_below_other_sorts_of_order": false, "best_other_order_less_best_altermagnet_meV_per_magnetic_atom": -10}, "ground_state": {"method": "r²SCAN", "program": "dft", "energy_above_hull_meV_per_atom": 33, "magnetic_order": "antiferromagnetic", "kind_of_order_is_decided_in_this_method": false}, "notes_on_the_results": {"notes": ["In the calculated order, spins are parallel out to 3.30 Å, and opposed in all of the Sc3–Sc3 pairs at 5.15 Å and in all at 5.20 Å. An element's sites are numbered as they come in the structure. The real crystal's pattern can be another.", "It is an altermagnet, of d-wave type. No translation or inversion takes one spin's atoms to the other's, but a fourfold rotoinversion does. So the two spins' bands are split, with a sign that changes across two surfaces through Γ. Of the orders that were searched, the best that isn't an altermagnet lies within 4 meV per magnetic atom of it, which is too close to rank. That compares the best order of each sort on the structure and k-points of the search's rougher runs, and so leaves out what each gains by relaxing. An order that alternates from cell to cell is no altermagnet. For each of the 3 distinct ways to double the cell, the one that is most like this order was also run, with no atom moved from this order's own relaxed structure. The lowest of those, which alternates across the (101) planes, lies 10 meV per magnetic atom lower. The energy that is given for the best other order counts the lowest of the doubled cells too.", "The splittings leave out spin–orbit coupling, and are between each band and the same band of the other spin at its k-point. A mean splitting is over a mesh of 251 k-points that is skewed to keep off the planes where symmetry allows no splitting. The largest splitting found in the top 1 eV of the filled states is 0.25 eV, between −0.25 and 0.00 eV from the Fermi level, at a point near k = (0.67, 0.33, 0). Bands are paired in order of energy, which understates a splitting where they cross. By BoltzTraP2, at 300 K and with one relaxation time for both spins, a current is polarised by up to 17%, one way roughly along [1 1 0] and the other way roughly along [1 −1 0]. Here k is in the reciprocal axes of the conventional cell.", "The remaining notes are on the crystal's structure and ground state.", "Another structure of this formula, one built by analogy with a form of Sc₃P, in space group Pnma, lies 27 meV per atom below the crystal.", "The magnetic order is undecided, since the lowest states are too close to rank with confidence."]}, "run_times": {"this_property": ["r²SCAN single point with band energies (16 atoms, 320 k-points, bands at 125 k-points, spin-polarised): 4.9 min on 16 vCPUs (Intel Xeon).", "BoltzTraP2, band interpolation and Boltzmann transport for one spin (16 atoms, 13 bands, 182 irreducible k-points): 3 s on 16 vCPUs (AMD EPYC).", "r²SCAN single point, 4 runs (spin-polarised): from 3.2 min (16 atoms, 192 k-points) to 7.5 min (32 atoms, 96 k-points) on 16 vCPUs (Intel Xeon), summing to 20 min.", "Together these used 6.6 vCPU-hours."]}}